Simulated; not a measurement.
{"formula": "SbTe3O8", "space_group": "Ia-3", "property": "Bader charges", "method": {"name": "r²SCAN, with Bader's analysis of the density", "program": "our DFT code", "known_error": "In our tests on over 100 crystals, our DFT code's and VASP's mean charges of an element differed by 0.01 e in the median, and by about 0.3 e at most, in perchlorates, where our DFT code's match a calculation with all the electrons."}, "notes": ["A Bader charge is not an oxidation state: in a salt it's usually smaller, and in an alloy it also counts how the atoms share the space.", "Our own script averages the atoms' charges, and gives any maximum of the density on a bond between two like atoms of a non-metal or metalloid to those atoms.", "Electrons between the atoms, as in an electride, count as an atom's unless the density has a maximum there.", "The values leave out spin–orbit coupling.", "The remaining notes are on the crystal's structure and ground state.", "Without a U, r²SCAN can turn an insulating oxide or halide with moments into a metal.", "r²SCAN can give a metal moments that are too large, or that the real one lacks, and can choose the wrong order."], "caution": "The crystal's structure or ground state is in some doubt; see the notes after the results.", "structure": {"cell": {"a": 11.406}, "sites": [["Sb", "8a", 0, 0, 0], ["Te", "24d", 0.201, 0, 0.25], ["O", "16c", 0.1636, 0.1636, 0.1636], ["O", "48e", 0.0685, 0.1403, 0.597]], "relaxed_in": "r²SCAN", "starting_structure": "a calculated one from the Materials Project"}, "values": {"mean_charges_e": {"Sb": 2.66, "Te": 2.39, "O": -1.23}, "mean_basin_volumes_Å3": {"Sb": 11.3, "Te": 18.5, "O": 14.8}}, "ground_state": {"method": "r²SCAN", "program": "our DFT code", "energy_above_hull_meV_per_atom": 76, "magnetic_order": "ferromagnetic", "kind_of_order_is_decided_in_this_method": false}, "notes_on_the_results": {"notes": ["The remaining notes are on the crystal's structure and ground state.", "The magnetic order is undecided, since a rougher run with opposed spins, which are slight within the atomic spheres, ended near or below parallel spins and wasn't followed up.", "The ground state's Fermi level lies about 0.8 eV above a gap of about 2.0 eV, with 4 electrons between them for every 48 atoms."]}, "run_times": {"this_property": ["Our DFT code, r²SCAN single point with Bader charges (48 atoms, 5×5×5 k-mesh, spin-polarised): 48 s on 16 vCPUs (AMD EPYC)."]}}